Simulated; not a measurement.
{"formula": "Cu3N", "space_group": "Pm-3m", "property": "relaxed structure and ground state", "method": {"name": "revPBE+D3", "program": "dft", "in_general": "The crystal is relaxed with density functional theory in a plane-wave PAW code, using revPBE+D3, with spin. That is revPBE, a GGA functional, with the D3(BJ) correction for dispersion forces. DFT starts from a learned potential's guess (PET-MAD or PET-OMat) where that lies near the starting structure, and from the starting structure too where the guess goes far. A few collinear magnetic orders are tried wherever a moment survives, and the relaxation keeps the starting symmetry unless such an order lowers it. All this is at 0 K, for perfectly ordered crystals, without zero-point energy, spin–orbit coupling or a Hubbard U."}, "structure": {"cell": {"a": 3.768}, "sites": [["Cu", "3c", 0, 0.5, 0.5], ["N", "1b", 0.5, 0.5, 0.5]], "relaxed_in": "revPBE+D3", "starting_structure": "a measured one from the Crystallography Open Database", "before_relaxation": {"space_group": "Pm-3m", "cell": {"a": 3.814}, "sites": [["Cu", "3c", 0, 0.5, 0.5], ["N", "1b", 0.5, 0.5, 0.5]]}}, "values": {"volume_Å3_per_atom": 13.38, "density_g_per_cm3": 6.35, "formation_energy_eV_per_atom": 0.543, "band_gap_eV": 0.07, "least_direct_gap_eV": 0.61, "magnetic_order": "none"}, "measured": ["Measured at an unlisted temperature: a = 3.814 Å (Zachwieja and Jacobs, Journal of the Less-Common Metals 161, 175, 1990; COD 1536894). The relaxed volume is 3.6% smaller."], "notes_on_the_results": {"notes": ["Relaxed Cu₃N: space group Pm-3m, 4 atoms in the primitive cell, 13.38 Å³ per atom, 6.35 g/cm³", "Neighbours: Cu has 2 N at 1.88 Å (180° apart) and 8 Cu at 2.66 Å. N has 6 Cu at 1.88 Å [NCu₆ octahedron].", "Formation energy: 0.543 eV per atom, from fcc Cu (space group Fm-3m) and N₂ molecules.", "Magnetism: no moments. No lower state came from starting with parallel spins.", "Band gap (revPBE+D3): 0.07 eV, indirect, from R to M. The least direct gap is 0.61 eV, at a point near k = (0.5, 0.5, 0.29). Here k is in the reciprocal axes of the conventional cell."]}, "run_times": {"this_calculation": ["revPBE+D3 single point, 4 runs (4 atoms): from 3 s (256 k-points, spin-polarised) to 7 s (686 k-points, spin-polarised, light settings) on 4 vCPUs, summing to 17 s.", "revPBE+D3 relaxation, 2 runs (4 atoms): 4 s (686 k-points, 5 steps) and 16 s (4,000 k-points, 4 steps) on 4 vCPUs.", "revPBE+D3 single point with band energies, 2 runs (4 atoms, 864 k-points): 4 s (bands at 146 k-points) and 5 s (bands at 13 k-points) on 4 vCPUs.", "s-dftd3, D3 dispersion energies at several volumes (4 atoms): 1 s on 4 vCPUs (Intel Xeon).", "Together these used 3.1 vCPU-minutes."]}}